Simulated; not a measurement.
{"material": "R32 Ni₃Se₂(10-11) on I4₁md NbAs(001)", "family": "joints between two conductors", "design": {"substrate": "NbAs", "film": "Ni3Se2", "fit": 1}, "method": "One abrupt interface between two stoichiometric slabs in vacuum, at 0 K, with the film strained to the substrate. Indices are on the axes of each space group's standard setting. Each crystal was relaxed beforehand in r²SCAN+rVV10 in VASP. The learned potential PET-MAD ranked its faces and endings, and with D3 chose the arrangement, and but for magnetic metals and some other magnets set the film's thinning and inner displacements and each slab's far face, which DFT holds as they are. On earlier builds of our DFT code (PAW, 480 eV, dipole correction), r²SCAN+rVV10 first relaxed up to 6 Å on each side of the interface, and the same atoms of each slab alone, for up to three pairs of endings. The reported pair is the one that then had the highest work of separation less the cost of its two cuts, which is the potential's less what the bare slabs gain in DFT. The (001) of NbAs is cut with its metal outermost. Wherever its bare slab's outer plane isn't yet wholly of As, the method starts that slab again with its outer bilayer slid and turned over, so that each Nb lies over an atom of As in the next bilayer, and each As over one of Nb. The film is then joined to the substrate again. PET-MAD, with D3, tries 48 placings of the two relaxed slabs as rigid bodies, and r²SCAN+rVV10 relaxes the best. That cell ends 0.32 J/m² above the first, so the first is reported. In the reported joined cell, NbAs's outer plane is still wholly of Nb. The other bare slab is the search's own, and may not be its lowest.", "check_against_measurements": {"summary": "The works were compared with published values for 30 pairs. The 6 pairs of solid elements, whose values rest on estimated surface energies, were 0.27 J/m² off (root mean square), but the 24 of a metal on a carbide, nitride or boride, mostly measured as liquid drops and then raised by 28% (the median by which the solid metals' calculated surface energies exceed their liquids' measured surface tensions), were 1.3 J/m² too high on average, and their differences hardly beat predicting none (1.15 against 1.26 J/m²). The work functions of 41 faces, nearly all of elements, were 0.31 eV off, and 0.11 eV too low on average. Works between other compounds, and the distance, are unchecked. About a fifth of the library was added after this comparison: most of its magnets, ordered alloys and semimetals, every crystal of over 24 atoms, and those with Pr, Nd or a noble gas.", "properties": {"work of separation": {"bar": "missed, with an error in a change of 1.18 J/m², against a bar of 0.45 and 1.44 for predicting no change", "least_change_taken_as_resolved": "1.45 J/m²"}, "contact potential": {"bar": "missed, with an error in a change of 0.41 eV, against a bar of 0.30 and 0.82 for predicting no change", "least_change_taken_as_resolved": "0.45 eV"}}}, "warnings": ["Nothing tests how far the two crystals would react in time, or whether this interface could be grown. Other faces, endings or oxygen contents can give very different values."], "caution": "Some of these results are doubtful; see the notes after them.", "substrate": {"formula": "NbAs", "space_group": "I4_1md", "lattice_lengths_A": [3.454, 3.454, 11.718], "face": "(001)", "cells_in_the_ending": 1, "outer_planes_before_relaxing": "Nb, As at 1.0 Å, Nb at 2.9 Å", "on_the_relaxed_bare_face": "each element's outermost atom lies at a depth of 0.0 Å for As and 1.0 Å for Nb", "bare_work_function_eV": 4.46}, "film": {"formula": "Ni3Se2", "space_group": "R32", "lattice_lengths_A": [5.96, 5.96, 7.173], "face": "(10-11)", "cells_in_the_ending": 1, "outer_planes_before_relaxing": "NiSe, Ni at 1.1 Å, NiSe at 2.1 Å", "on_the_relaxed_bare_face": "each element's outermost atom lies at a depth of 0.0 Å for Se and 0.3 Å for Ni", "note": "The lattice lengths are the unstrained crystal's, and the bare levels the strained film's.", "bare_work_function_eV": 4.65}, "fit": "5 cells of Ni₃Se₂(10-11) on 8 of NbAs(001), with [2-31-1] along [1-10], in 95.4 Å² and 139 atoms; the film is strained by +4.9% and +3.7% in the plane and −3.9% along its normal", "values": {"work_of_separation_J_per_m2": 1.05, "shortest_distance_across_A": 2.42, "contact_potential_eV": 0.19}, "standard_errors": {}, "definitions": {"work_of_separation_J_per_m2": "The energy to part the interface into two relaxed slabs, with the film still strained.", "shortest_distance_across_A": "The shortest distance between an atom of the substrate and one of the film.", "contact_potential_eV": "The film's work function less the substrate's, on the bare faces that join."}, "search": ["the learned potential PET-MAD, with D3's dispersion, relaxed 32 placings, and has a work of separation of 3.22 J/m² for this one, against its own bare slabs", "NbAs ends, before relaxing and in one cell of its face, in Nb, As at 1.0 Å, Nb at 2.9 Å", "Ni₃Se₂ ends, before relaxing and in one cell of its face, in NiSe, Ni at 1.1 Å, NiSe at 2.1 Å", "Ni₃Se₂ is chiral, and the search may have laid it in either hand"], "other_endings": [], "bonding": "shortest distance across 2.42 Å (Ni–Nb, the film's atom first); contacts within 1.17 times their covalent radii and 0.7 Å of both atoms' shortest: Ni–Nb 16.8 per nm² at 2.42–3.28 Å, Se–Nb 9.4 per nm² at 2.46–3.01 Å, Ni–As 1.0 per nm² at 2.60 Å", "structure": {"cell_A": [[6.907, 6.907, 0.0], [-6.907, 6.907, 0.0], [0.0, 0.0, 35.84]], "symbols": "As Nb As Nb As Nb As Nb As Nb As Nb As Nb As Nb As Nb As Nb As Nb As Nb As Nb As Nb As Nb As Nb As Nb As Nb As Nb As Nb As Nb As Nb As Nb As Nb As Nb As Nb As Nb As Nb As Nb As Nb As Nb As Nb Se Ni Ni Ni Se Se Ni Ni Ni Se Se Ni Ni Ni Se Se Ni Ni Ni Se Se Ni Ni Ni Se Se Ni Ni Ni Se Se Ni Ni Ni Se Se Ni Ni Ni Se Se Ni Ni Ni Se Se Ni Ni Ni Se Se Ni Ni Ni Se Se Ni Ni Ni Se Se Ni Ni Ni Se Se Ni Ni Ni Se Se Ni Ni Ni Se", "substrate_atoms": 64, "positions_from_the_learned_potential_A": [[-1.73, 5.17, 7.0], [3.45, 10.35, 7.92], [-3.45, 5.17, 9.92], [-1.73, 3.45, 10.9], [3.47, 10.35, 12.85], [-1.73, 5.19, 13.83], [-1.73, 6.97, 15.78], [0.01, 5.2, 16.57], [-1.73, 8.63, 7.0], [-3.45, 6.9, 7.92], [-3.45, 8.63, 9.92], [-1.73, 6.9, 10.9], [-3.45, 6.91, 12.84], [-1.74, 8.63, 13.79], [-1.78, 10.35, 15.68], [-0.02, 8.73, 16.71], [-5.18, 8.63, 7.0], [0.0, 13.81, 7.92], [0.0, 1.72, 9.92], [-5.18, 6.9, 10.9], [-0.0, 0.0, 12.85], [1.73, 1.74, 13.81], [1.69, 3.44, 15.79], [-3.51, 8.68, 16.71], [1.72, 5.17, 7.0], [0.0, 3.45, 7.92], [0.0, 5.17, 9.92], [1.73, 3.45, 10.9], [-0.0, 3.46, 12.86], [1.74, 5.2, 13.86], [1.74, 6.97, 15.82], [3.4, 5.15, 16.76], [1.72, 8.63, 7.0], [0.0, 6.9, 7.92], [0.0, 8.63, 9.92], [1.73, 6.9, 10.9], [0.0, 6.9, 12.86], [1.74, 8.63, 13.81], [1.79, 10.36, 15.71], [3.44, 8.71, 16.8], [1.72, 12.08, 7.0], [0.0, 10.35, 7.92], [0.0, 12.08, 9.92], [1.73, 10.36, 10.9], [-0.0, 10.35, 12.85], [1.74, 12.08, 13.76], [-5.15, 6.87, 15.7], [-3.42, 5.19, 16.64], [-1.73, 12.08, 7.0], [-3.45, 10.35, 7.92], [3.45, 5.17, 9.92], [-1.73, 10.36, 10.9], [3.44, 3.47, 12.84], [5.17, 5.19, 13.79], [5.06, 6.86, 15.78], [-0.0, 12.04, 16.52], [5.18, 8.63, 7.0], [3.45, 6.9, 7.92], [3.45, 8.63, 9.92], [5.18, 6.9, 10.9], [3.45, 6.91, 12.85], [5.18, 8.62, 13.82], [-1.71, 3.43, 15.78], [-0.01, 1.6, 16.57], [-1.21, 8.09, 28.84], [-0.28, 4.08, 28.54], [-1.89, 5.95, 27.75], [2.03, 6.93, 26.69], [0.25, 5.31, 26.71], [-1.03, 7.94, 24.71], [-0.05, 4.16, 24.72], [-1.8, 5.88, 23.71], [2.03, 6.91, 22.72], [0.32, 5.25, 22.73], [-1.02, 7.82, 20.75], [-0.11, 4.08, 20.8], [-1.86, 5.8, 19.5], [-1.8, 8.41, 18.7], [0.35, 5.33, 18.99], [2.94, 6.71, 28.84], [-3.04, 9.61, 28.54], [2.26, 4.57, 27.75], [-0.73, 12.45, 26.69], [-2.51, 10.83, 26.71], [3.12, 6.55, 24.71], [-2.81, 9.69, 24.72], [2.35, 4.5, 23.71], [-0.71, 12.47, 22.66], [-2.41, 10.79, 22.71], [3.18, 6.52, 20.71], [-2.78, 9.64, 20.76], [2.45, 4.56, 19.68], [2.02, 6.85, 18.4], [-2.59, 10.55, 18.66], [-2.59, 3.94, 28.84], [5.25, 6.85, 28.54], [3.64, 8.72, 27.75], [0.65, 2.78, 26.69], [-1.13, 1.16, 26.71], [-2.41, 3.79, 24.71], [5.48, 6.92, 24.72], [3.73, 8.64, 23.71], [0.65, 2.77, 22.72], [-1.05, 1.14, 22.73], [-2.5, 3.83, 20.74], [5.49, 7.02, 20.73], [3.67, 8.5, 19.64], [-3.57, 3.87, 18.71], [-1.1, 1.57, 18.84], [1.55, 2.56, 28.84], [-4.42, 5.47, 28.54], [-6.03, 7.33, 27.75], [-2.11, 8.31, 26.69], [-3.89, 6.69, 26.71], [1.74, 2.41, 24.71], [-4.19, 5.54, 24.72], [-5.94, 7.26, 23.71], [-2.14, 8.28, 22.72], [-3.86, 6.62, 22.67], [1.75, 2.45, 20.68], [-4.22, 5.58, 20.57], [-5.86, 7.51, 19.33], [0.83, 3.03, 18.5], [-3.7, 6.86, 18.62], [0.17, 12.23, 28.84], [1.1, 8.23, 28.54], [-0.51, 10.1, 27.75], [-3.49, 4.17, 26.69], [1.64, 9.45, 26.71], [0.35, 12.08, 24.71], [1.34, 8.31, 24.72], [-0.42, 10.02, 23.71], [-3.57, 4.2, 22.72], [1.67, 9.37, 22.67], [0.29, 12.3, 20.44], [1.35, 8.15, 20.69], [-0.32, 10.6, 18.82], [6.04, 6.13, 18.47], [1.58, 9.3, 18.73]], "relaxed_positions_A": [[-1.73, 5.17, 7.0], [3.45, 10.35, 7.92], [-3.45, 5.17, 9.92], [-1.73, 3.45, 10.9], [3.46, 10.36, 12.86], [-1.72, 5.19, 13.83], [-1.68, 6.91, 15.83], [0.08, 5.12, 16.63], [-1.73, 8.63, 7.0], [-3.45, 6.9, 7.92], [-3.45, 8.63, 9.92], [-1.73, 6.9, 10.9], [-3.45, 6.9, 12.85], [-1.73, 8.63, 13.83], [-1.69, 10.37, 15.75], [0.01, 8.68, 16.79], [-5.18, 8.63, 7.0], [0.0, 13.81, 7.92], [0.0, 1.72, 9.92], [-5.18, 6.9, 10.9], [-0.0, 0.01, 12.85], [1.74, 1.73, 13.78], [1.8, 3.45, 15.77], [-3.43, 8.65, 16.74], [1.72, 5.17, 7.0], [0.0, 3.45, 7.92], [0.0, 5.17, 9.92], [1.73, 3.45, 10.9], [0.01, 3.48, 12.86], [1.75, 5.21, 13.84], [1.77, 6.95, 15.87], [3.49, 5.19, 16.79], [1.72, 8.63, 7.0], [0.0, 6.9, 7.92], [0.0, 8.63, 9.92], [1.73, 6.9, 10.9], [0.01, 6.91, 12.87], [1.73, 8.64, 13.83], [1.76, 10.38, 15.77], [3.46, 8.72, 16.83], [1.72, 12.08, 7.0], [0.0, 10.35, 7.92], [0.0, 12.08, 9.92], [1.73, 10.36, 10.9], [0.0, 10.35, 12.85], [1.72, 12.08, 13.79], [-5.18, 6.92, 15.74], [-3.48, 5.21, 16.71], [-1.73, 12.08, 7.0], [-3.45, 10.35, 7.92], [3.45, 5.17, 9.92], [-1.73, 10.36, 10.9], [3.46, 3.47, 12.85], [5.18, 5.19, 13.81], [5.15, 6.89, 15.78], [0.02, 12.08, 16.68], [5.18, 8.63, 7.0], [3.45, 6.9, 7.92], [3.45, 8.63, 9.92], [5.18, 6.9, 10.9], [3.45, 6.92, 12.86], [5.19, 8.65, 13.82], [-1.74, 3.47, 15.8], [0.01, 1.74, 16.61], [-1.29, 8.08, 28.95], [-0.36, 4.08, 28.66], [-1.97, 5.95, 27.87], [1.95, 6.92, 26.8], [0.17, 5.3, 26.83], [-1.11, 7.93, 24.82], [-0.13, 4.16, 24.83], [-1.88, 5.87, 23.82], [1.95, 6.91, 22.84], [0.24, 5.27, 22.86], [-1.1, 7.85, 20.83], [-0.18, 4.11, 20.91], [-1.96, 5.84, 19.62], [-1.95, 8.41, 18.79], [0.22, 5.34, 19.07], [2.85, 6.7, 28.95], [-3.13, 9.6, 28.66], [2.17, 4.57, 27.87], [-0.81, 12.45, 26.8], [-2.59, 10.83, 26.83], [3.03, 6.55, 24.82], [-2.89, 9.68, 24.83], [2.26, 4.49, 23.82], [-0.8, 12.44, 22.78], [-2.5, 10.77, 22.81], [3.06, 6.49, 20.82], [-2.9, 9.62, 20.85], [2.31, 4.5, 19.78], [1.91, 6.78, 18.47], [-2.61, 10.65, 18.8], [-2.67, 3.94, 28.95], [5.16, 6.84, 28.66], [3.55, 8.71, 27.87], [0.57, 2.78, 26.8], [-1.21, 1.16, 26.83], [-2.49, 3.79, 24.82], [5.4, 6.92, 24.83], [3.64, 8.64, 23.82], [0.56, 2.77, 22.84], [-1.14, 1.12, 22.84], [-2.53, 3.78, 20.84], [5.39, 6.93, 20.84], [3.64, 8.48, 19.75], [-3.5, 3.84, 18.78], [-1.24, 1.28, 18.8], [1.47, 2.56, 28.95], [-4.51, 5.46, 28.66], [-6.12, 7.33, 27.87], [-2.19, 8.3, 26.8], [-3.97, 6.68, 26.83], [1.65, 2.4, 24.82], [-4.27, 5.54, 24.83], [-6.03, 7.26, 23.82], [-2.22, 8.28, 22.82], [-3.94, 6.61, 22.78], [1.62, 2.42, 20.78], [-4.28, 5.53, 20.67], [-6.05, 7.35, 19.45], [0.59, 2.98, 18.74], [-3.86, 6.83, 18.73], [0.09, 12.23, 28.95], [1.02, 8.22, 28.66], [-0.59, 10.09, 27.87], [-3.58, 4.16, 26.8], [1.55, 9.45, 26.83], [0.27, 12.07, 24.82], [1.25, 8.3, 24.83], [-0.5, 10.02, 23.82], [-3.63, 4.19, 22.82], [1.6, 9.36, 22.77], [0.24, 12.21, 20.61], [1.28, 8.13, 20.77], [-0.32, 10.44, 19.0], [5.72, 5.81, 18.67], [1.62, 9.27, 18.82]], "largest_force_eV_per_A": 0.043}, "notes_on_the_results": {"warnings": ["Alone, the slab of NbAs has rearranged, moving an atom of Nb by 2.1 Å. Its bare levels are that slab's, and the work is measured against it.", "The new slab is one more start, and not a search of the face's reconstructions, and the second joined cell is one more placing. A lower joined cell would have a higher work, and could have another line-up and dipole. The comparison with measurements had each search's own bare slabs and joined cell, so it doesn't test a work that is found this way."]}, "run_times": ["structure search with the learned potential PET-MAD and D3 (139 atoms): 162 s on 16 vCPUs (Intel Xeon).", "r²SCAN+rVV10 relaxation of a slab in our DFT code, 3 runs (64 to 139 atoms): 133 to 1,074 s each on 16 vCPUs (Intel Xeon).", "r²SCAN+rVV10 single point of a slab in our DFT code, 3 runs (64 to 139 atoms): 113 to 674 s each on 16 vCPUs (Intel Xeon).", "r²SCAN+rVV10 single point of a slab in our DFT code, 3 runs (75 to 139 atoms): 101 to 260 s each on 16 vCPUs (AMD EPYC).", "r²SCAN+rVV10 single point of a slab in our DFT code, 2 runs (64 atoms): 132 to 169 s each on 8 vCPUs (AMD EPYC, Intel Xeon).", "r²SCAN+rVV10 relaxation of a slab in our DFT code (64 atoms): 180 s on 8 vCPUs (AMD EPYC).", "search of a film's placings with the learned potential PET-MAD and D3 (139 atoms): 43 s on 16 vCPUs (Intel Xeon).", "r²SCAN+rVV10 relaxation of a slab in our DFT code (139 atoms): 376 s on 16 vCPUs (AMD EPYC)."]}